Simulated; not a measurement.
{"formula": "Ni12Al3Ge", "space_group": "P4/mmm", "property": "plasma frequency and Fermi velocity", "method": {"name": "r²SCAN", "program": "The DFT code and BoltzTraP2 26.3.1", "known_error": "In our tests on 28 metals, its plasma frequencies missed the measured ones by 13% in the median and were mostly too high, most of all in the magnets Fe and FeSn, at 1.7 and 2.6 times the measured."}, "notes": ["BoltzTraP2 interpolated the bands from 308 irreducible k-points. The sums over the Fermi surface are at 300 K, without spin–orbit coupling. The plasma frequency is Drude's, unscreened. All electrons are taken to have one mean free path λ, which isn't calculated. Correlations that make electrons heavier are left out.", "These are the figures of the magnetic order that is given, and can change much with that order."], "caution": "The crystal's structure or ground state is in some doubt; see the notes after the results.", "structure": {"cell": {"a": 3.527, "c": 14.128}, "sites": [["Ni", "1a", 0, 0, 0], ["Ni", "1b", 0, 0, 0.5], ["Ni", "2g", 0, 0, 0.2506], ["Ni", "4i", 0, 0.5, 0.1249], ["Ni", "4i", 0, 0.5, 0.375], ["Al", "1c", 0.5, 0.5, 0], ["Al", "2h", 0.5, 0.5, 0.2492], ["Ge", "1d", 0.5, 0.5, 0.5]], "relaxed_in": "r²SCAN", "starting_structure": "a calculated one from the Alexandria database"}, "values": {"plasma_frequency_eV": 3.1, "rms_fermi_velocity_1e5_m_per_s": 2.63, "resistivity_times_mean_free_path_1e-16_ohm_m2": 16.1, "lowest_plasma_frequency_eV": 2.71, "highest_plasma_frequency_eV": 3.28, "resistivity_times_mean_free_path_along_best_axis_1e-16_ohm_m2": 14.6, "resistivity_times_mean_free_path_along_worst_axis_1e-16_ohm_m2": 20.1, "spin_polarisation_of_current_percent": 14}, "ground_state": {"method": "r²SCAN", "program": "dft", "energy_above_hull_meV_per_atom": 1, "magnetic_order": "ferromagnetic"}, "notes_on_the_results": {"notes": ["The plasma frequency is 3.28 eV in the ab plane and 2.71 along c, with a root mean square of 3.10.", "The resistivity times λ is 14.6 × 10⁻¹⁶ Ω m² in the ab plane and 20.1 along c, with a harmonic mean of 16.1.", "The mean plasma frequency is 2.34 eV for the majority spin and 2.03 eV for the minority spin, which add in squares. In these sums the two spins have 0.10 and 0.48 states per eV and atom, with root-mean-square velocities of 4.72 and 1.90 × 10⁵ m/s. With one relaxation time, the current's spin polarisation is 14%, in favour of the majority spin.", "The remaining notes are on the crystal's structure and ground state.", "DFT often gives a metal weak moments that the real one lacks, so this one's may not be real."]}, "run_times": {"this_property": ["r²SCAN single point with band energies, 7 runs (16 atoms, 1,176 k-points, spin-polarised): from 36 s to 67 s (both of those: bands at 160 k-points) on 16 vCPUs (AMD EPYC), summing to 6.1 min.", "BoltzTraP2, band interpolation and Boltzmann transport, 3 runs (16 atoms): from 4 s (28 bands, 57 irreducible k-points) to 7 s (29 bands, 308 irreducible k-points) on 4 vCPUs (Intel Xeon), summing to 17 s.", "Together these used 99 vCPU-minutes."]}}